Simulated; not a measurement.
{"material": "amorphous AlNdO₃ on GaN", "family": "amorphous insulators on GaN and silicon carbide", "design": {"channel": "GaN", "host": "Al", "guest": "Nd", "share": 0.5, "nitrogen": 0}, "what": "one periodic stack of amorphous AlNdO₃ and GaN(0001), with two interfaces", "formula": "Al22Ga120Nd22H18N120O75", "method": "Quenched from the melt with the learned potential PET-MAD, and partly relaxed in r²SCAN (our DFT code) with the channel's inner planes held. The barriers use this stack's line-up, HSE06 edges for the channel, and dielectric-dependent PBE0 edges for the vibrating glass. The channel is two mirrored halves, whose backs are capped with hydrogen and face each other across a gap.", "check_against_measurements": {"summary": "Barriers for holes were compared with 18 photoemission values from three groups, mostly of simple oxides on GaN. A change of insulator within one group's values was 0.63 eV off, against 1.03 eV for predicting no change, but among the metal oxides alone it was hardly better than predicting no change. Barriers for electrons failed the same check (1.6 eV off, no better than no change), and oxynitrides, the interface's own dipole and the other properties are unchecked.", "properties": {"barrier for holes": {"bar": "missed, with an error in a change of 0.63 eV, where 0.5 was allowed and predicting no change gives 1.03", "least_change_taken_as_resolved": "0.65 eV"}}, "failed": {"barrier for electrons": "an error in a change of 1.63 eV, against a bar of 0.50 and 1.60 for predicting no change"}}, "known_limit": "Against 12 measured cases on GaN and SiC, ten of this method's conduction edges were within about 0.8 eV, as often high as low. MgO's was about 3 eV too low, and that of an oxide of Al and Ti 1.5 eV too high. So a change in the barrier for electrons between insulators was no better than predicting none. Where our DFT code holds a lanthanide's 4f shell in the core, it uses pslibrary's PAW files with an added f projector. That projector was set by agreement with VASP, so a repeat in VASP isn't wholly independent.", "caveats": ["The learned potential treated Nd as La. DFT has Nd with its 4f shell in the core, so the edges leave out any 4f levels.", "By our own rule, a cell is partly crystallised if its cations' strongest Bragg peak is over half a perfect crystal's. Glassy ones have 0.15 to 0.4 of it, and some lie between.", "The hybrid's gaps of these glasses can miss those of real films by about 2 eV either way. Silica's is 9.9 eV against a measured 8.9 (Afanas'ev and Stesmans, 2000), and MgO's barriers on GaN are 2.3 eV for holes and 0.1 for electrons, against a measured 1.2 and 2.8 (Supardan and colleagues, 2019)."], "against_photoemission": "This very pair wasn't compared. In the check's Al₂O₃ on GaN, the insulator's conduction edge over the channel's valence edge is 0.13 eV above the median of 3 series of measurements (whose values span 0.8 eV), and the barrier for holes is within 0.1 eV of the median of 2 series of measurements (whose values span 0.8 eV). In the check's Al₀.₆₄Ti₀.₃₆O₁.₆₈ on GaN, the insulator's conduction edge over the channel's valence edge is 1.55 eV above one group's measured value, and the barrier for holes is 0.66 eV above one group's measured value. This design may miss by another amount.", "quench_ps": 13.8, "partly_crystallised": false, "strongest_bragg_peak_of_the_cations": 0.191, "barriers_ev": {"electrons": 2.003, "holes": 0.929}, "r2scan_gap_at_one_k_point_ev": 2.29, "largest_force_left_ev_angstrom": 0.062, "structure_from_learned_potential": {"lattice_angstrom": [[9.567, 5.524, 0.0], [-9.567, 5.524, 0.0], [0.0, 0.0, 47.168]], "sites_fractional": [["Ga", 0.0029, 0.4968, 0.5954], ["Ga", 0.1711, 0.8302, 0.5945], ["Ga", 0.0013, 0.0003, 0.5955], ["Ga", 0.173, 0.336, 0.5956], ["Ga", 0.3412, 0.6689, 0.5939], ["Ga", 0.3333, 0.165, 0.5906], ["Ga", 0.5052, 0.5013, 0.5933], ["Ga", 0.6753, 0.8357, 0.5957], ["Ga", 0.5071, 0.0022, 0.5961], ["Ga", 0.6668, 0.3295, 0.5943], ["Ga", 0.84, 0.6698, 0.5961], ["Ga", 0.8382, 0.1691, 0.5935], ["N", 0.1696, 0.6628, 0.5816], ["N", 0.3379, 0.997, 0.5803], ["N", 0.1654, 0.1661, 0.5807], ["N", 0.3374, 0.4999, 0.5808], ["N", 0.5088, 0.8374, 0.5817], ["N", 0.5039, 0.3344, 0.5806], ["N", 0.6742, 0.6689, 0.5815], ["N", 0.8357, 0.0002, 0.5808], ["N", 0.6703, 0.1667, 0.581], ["N", 0.8358, 0.5002, 0.582], ["N", 0.0049, 0.835, 0.5823], ["N", 0.0057, 0.3351, 0.5809], ["Ga", 0.1668, 0.6657, 0.5399], ["Ga", 0.3342, 0.9987, 0.5394], ["Ga", 0.1653, 0.1666, 0.5395], ["Ga", 0.3331, 0.4994, 0.5396], ["Ga", 0.5017, 0.8345, 0.5401], ["Ga", 0.5012, 0.3341, 0.5392], ["Ga", 0.6682, 0.6675, 0.5399], ["Ga", 0.8333, 0.9996, 0.5397], ["Ga", 0.6667, 0.1662, 0.5397], ["Ga", 0.8339, 0.5003, 0.5403], ["Ga", 0.0006, 0.8338, 0.5402], ["Ga", 0.0011, 0.334, 0.5398], ["N", 0.0, 0.5, 0.5262], ["N", 0.1667, 0.8333, 0.5262], ["N", 0.0, 0.0, 0.5262], ["N", 0.1667, 0.3333, 0.5262], ["N", 0.3333, 0.6667, 0.5262], ["N", 0.3333, 0.1667, 0.5262], ["N", 0.5, 0.5, 0.5262], ["N", 0.6667, 0.8333, 0.5262], ["N", 0.5, 0.0, 0.5262], ["N", 0.6667, 0.3333, 0.5262], ["N", 0.8333, 0.6667, 0.5262], ["N", 0.8333, 0.1667, 0.5262], ["Ga", 0.0, 0.5, 0.4847], ["Ga", 0.1667, 0.8333, 0.4847], ["Ga", 0.0, 0.0, 0.4847], ["Ga", 0.1667, 0.3333, 0.4847], ["Ga", 0.3333, 0.6667, 0.4847], ["Ga", 0.3333, 0.1667, 0.4847], ["Ga", 0.5, 0.5, 0.4847], ["Ga", 0.6667, 0.8333, 0.4847], ["Ga", 0.5, 0.0, 0.4847], ["Ga", 0.6667, 0.3333, 0.4847], ["Ga", 0.8333, 0.6667, 0.4847], ["Ga", 0.8333, 0.1667, 0.4847], ["N", 0.1667, 0.6667, 0.4711], ["N", 0.3333, 1.0, 0.4711], ["N", 0.1667, 0.1667, 0.4711], ["N", 0.3333, 0.5, 0.4711], ["N", 0.5, 0.8333, 0.4711], ["N", 0.5, 0.3333, 0.4711], ["N", 0.6667, 0.6667, 0.4711], ["N", 0.8333, 1.0, 0.4711], ["N", 0.6667, 0.1667, 0.4711], ["N", 0.8333, 0.5, 0.4711], ["N", 0.0, 0.8333, 0.4711], ["N", 1.0, 0.3333, 0.4711], ["Ga", 0.1667, 0.6667, 0.4297], ["Ga", 0.3333, 1.0, 0.4297], ["Ga", 0.1667, 0.1667, 0.4297], ["Ga", 0.3333, 0.5, 0.4297], ["Ga", 0.5, 0.8333, 0.4297], ["Ga", 0.5, 0.3333, 0.4297], ["Ga", 0.6667, 0.6667, 0.4297], ["Ga", 0.8333, 1.0, 0.4297], ["Ga", 0.6667, 0.1667, 0.4297], ["Ga", 0.8333, 0.5, 0.4297], ["Ga", 0.0, 0.8333, 0.4297], ["Ga", 1.0, 0.3333, 0.4297], ["N", 0.0, 0.5, 0.4161], ["N", 0.1667, 0.8333, 0.4161], ["N", 0.0, 0.0, 0.4161], ["N", 0.1667, 0.3333, 0.4161], ["N", 0.3333, 0.6667, 0.4161], ["N", 0.3333, 0.1667, 0.4161], ["N", 0.5, 0.5, 0.4161], ["N", 0.6667, 0.8333, 0.4161], ["N", 0.5, 0.0, 0.4161], ["N", 0.6667, 0.3333, 0.4161], ["N", 0.8333, 0.6667, 0.4161], ["N", 0.8333, 0.1667, 0.4161], ["Ga", 0.0, 0.5, 0.3746], ["Ga", 0.1667, 0.8333, 0.3746], ["Ga", 0.0, 0.0, 0.3746], ["Ga", 0.1667, 0.3333, 0.3746], ["Ga", 0.3333, 0.6667, 0.3746], ["Ga", 0.3333, 0.1667, 0.3746], ["Ga", 0.5, 0.5, 0.3746], ["Ga", 0.6667, 0.8333, 0.3746], ["Ga", 0.5, 0.0, 0.3746], ["Ga", 0.6667, 0.3333, 0.3746], ["Ga", 0.8333, 0.6667, 0.3746], ["Ga", 0.8333, 0.1667, 0.3746], ["N", 0.1667, 0.6667, 0.361], ["N", 0.3333, 1.0, 0.361], ["N", 0.1667, 0.1667, 0.361], ["N", 0.3333, 0.5, 0.361], ["N", 0.5, 0.8333, 0.361], ["N", 0.5, 0.3333, 0.361], ["N", 0.6667, 0.6667, 0.361], ["N", 0.8333, 1.0, 0.361], ["N", 0.6667, 0.1667, 0.361], ["N", 0.8333, 0.5, 0.361], ["N", 0.0, 0.8333, 0.361], ["N", 1.0, 0.3333, 0.361], ["H", 0.3333, 1.0, 0.3394], ["H", 0.1667, 0.1667, 0.3394], ["H", 0.3333, 0.5, 0.3394], ["H", 0.5, 0.8333, 0.3394], ["H", 0.6667, 0.6667, 0.3394], ["H", 0.6667, 0.1667, 0.3394], ["H", 0.8333, 0.5, 0.3394], ["H", 0.0, 0.8333, 0.3394], ["H", 1.0, 0.3333, 0.3394], ["Ga", 0.0014, 0.5061, 0.0038], ["Ga", 0.1667, 0.8373, 0.002], ["Ga", 0.9994, 0.0003, 0.0003], ["Ga", 0.1658, 0.3384, 0.0028], ["Ga", 0.3369, 0.6681, 0.0036], ["Ga", 0.3344, 0.1661, 0.0011], ["Ga", 0.4972, 0.4945, 0.9984], ["Ga", 0.6617, 0.8283, 0.9992], ["Ga", 0.5018, 0.0006, 0.9978], ["Ga", 0.6662, 0.3337, 0.9993], ["Ga", 0.8292, 0.6675, 0.9984], ["Ga", 0.8334, 0.169, 0.0009], ["N", 0.1686, 0.6707, 0.0155], ["N", 0.3365, 0.0013, 0.0135], ["N", 0.1657, 0.1687, 0.0137], ["N", 0.3344, 0.499, 0.0145], ["N", 0.5024, 0.8377, 0.0139], ["N", 0.5009, 0.3317, 0.0135], ["N", 0.6623, 0.6625, 0.0133], ["N", 0.8314, 0.9999, 0.0122], ["N", 0.6673, 0.1683, 0.0134], ["N", 0.8311, 0.5018, 0.013], ["N", 0.9968, 0.8336, 0.0134], ["N", 0.9981, 0.3355, 0.0146], ["Ga", 0.1673, 0.6676, 0.0563], ["Ga", 0.3348, 0.0003, 0.0551], ["Ga", 0.1666, 0.1664, 0.0553], ["Ga", 0.3345, 0.4998, 0.0558], ["Ga", 0.5015, 0.8353, 0.0552], ["Ga", 0.5005, 0.3337, 0.0549], ["Ga", 0.666, 0.6659, 0.0545], ["Ga", 0.8327, 0.9995, 0.0547], ["Ga", 0.6662, 0.1668, 0.0548], ["Ga", 0.8318, 0.5003, 0.055], ["Ga", 0.999, 0.8328, 0.055], ["Ga", 0.9995, 0.3331, 0.056], ["N", 0.0, 0.5, 0.0686], ["N", 0.1667, 0.8333, 0.0686], ["N", 0.0, 0.0, 0.0686], ["N", 0.1667, 0.3333, 0.0686], ["N", 0.3333, 0.6667, 0.0686], ["N", 0.3333, 0.1667, 0.0686], ["N", 0.5, 0.5, 0.0686], ["N", 0.6667, 0.8333, 0.0686], ["N", 0.5, 0.0, 0.0686], ["N", 0.6667, 0.3333, 0.0686], ["N", 0.8333, 0.6667, 0.0686], ["N", 0.8333, 0.1667, 0.0686], ["Ga", 0.0, 0.5, 0.1101], ["Ga", 0.1667, 0.8333, 0.1101], ["Ga", 0.0, 0.0, 0.1101], ["Ga", 0.1667, 0.3333, 0.1101], ["Ga", 0.3333, 0.6667, 0.1101], ["Ga", 0.3333, 0.1667, 0.1101], ["Ga", 0.5, 0.5, 0.1101], ["Ga", 0.6667, 0.8333, 0.1101], ["Ga", 0.5, 0.0, 0.1101], ["Ga", 0.6667, 0.3333, 0.1101], ["Ga", 0.8333, 0.6667, 0.1101], ["Ga", 0.8333, 0.1667, 0.1101], ["N", 0.1667, 0.6667, 0.1237], ["N", 0.3333, 1.0, 0.1237], ["N", 0.1667, 0.1667, 0.1237], ["N", 0.3333, 0.5, 0.1237], ["N", 0.5, 0.8333, 0.1237], ["N", 0.5, 0.3333, 0.1237], ["N", 0.6667, 0.6667, 0.1237], ["N", 0.8333, 1.0, 0.1237], ["N", 0.6667, 0.1667, 0.1237], ["N", 0.8333, 0.5, 0.1237], ["N", 0.0, 0.8333, 0.1237], ["N", 1.0, 0.3333, 0.1237], ["Ga", 0.1667, 0.6667, 0.1652], ["Ga", 0.3333, 1.0, 0.1652], ["Ga", 0.1667, 0.1667, 0.1652], ["Ga", 0.3333, 0.5, 0.1652], ["Ga", 0.5, 0.8333, 0.1652], ["Ga", 0.5, 0.3333, 0.1652], ["Ga", 0.6667, 0.6667, 0.1652], ["Ga", 0.8333, 1.0, 0.1652], ["Ga", 0.6667, 0.1667, 0.1652], ["Ga", 0.8333, 0.5, 0.1652], ["Ga", 0.0, 0.8333, 0.1652], ["Ga", 1.0, 0.3333, 0.1652], ["N", 0.0, 0.5, 0.1788], ["N", 0.1667, 0.8333, 0.1788], ["N", 0.0, 0.0, 0.1788], ["N", 0.1667, 0.3333, 0.1788], ["N", 0.3333, 0.6667, 0.1788], ["N", 0.3333, 0.1667, 0.1788], ["N", 0.5, 0.5, 0.1788], ["N", 0.6667, 0.8333, 0.1788], ["N", 0.5, 0.0, 0.1788], ["N", 0.6667, 0.3333, 0.1788], ["N", 0.8333, 0.6667, 0.1788], ["N", 0.8333, 0.1667, 0.1788], ["Ga", 0.0, 0.5, 0.2202], ["Ga", 0.1667, 0.8333, 0.2202], ["Ga", 0.0, 0.0, 0.2202], ["Ga", 0.1667, 0.3333, 0.2202], ["Ga", 0.3333, 0.6667, 0.2202], ["Ga", 0.3333, 0.1667, 0.2202], ["Ga", 0.5, 0.5, 0.2202], ["Ga", 0.6667, 0.8333, 0.2202], ["Ga", 0.5, 0.0, 0.2202], ["Ga", 0.6667, 0.3333, 0.2202], ["Ga", 0.8333, 0.6667, 0.2202], ["Ga", 0.8333, 0.1667, 0.2202], ["N", 0.1667, 0.6667, 0.2338], ["N", 0.3333, 1.0, 0.2338], ["N", 0.1667, 0.1667, 0.2338], ["N", 0.3333, 0.5, 0.2338], ["N", 0.5, 0.8333, 0.2338], ["N", 0.5, 0.3333, 0.2338], ["N", 0.6667, 0.6667, 0.2338], ["N", 0.8333, 1.0, 0.2338], ["N", 0.6667, 0.1667, 0.2338], ["N", 0.8333, 0.5, 0.2338], ["N", 0.0, 0.8333, 0.2338], ["N", 1.0, 0.3333, 0.2338], ["H", 0.3333, 1.0, 0.2554], ["H", 0.1667, 0.1667, 0.2554], ["H", 0.3333, 0.5, 0.2554], ["H", 0.5, 0.8333, 0.2554], ["H", 0.6667, 0.6667, 0.2554], ["H", 0.6667, 0.1667, 0.2554], ["H", 0.8333, 0.5, 0.2554], ["H", 0.0, 0.8333, 0.2554], ["H", 1.0, 0.3333, 0.2554], ["O", 0.3, 0.3222, 0.8621], ["Al", 0.0111, 0.1812, 0.6458], ["O", 0.6536, 0.0386, 0.7632], ["Al", 0.6775, 0.1736, 0.946], ["O", 0.3719, 0.0689, 0.8954], ["O", 0.5305, 0.7858, 0.7343], ["O", 0.7114, 0.059, 0.8499], ["O", 0.2414, 0.4636, 0.9041], ["O", 0.1309, 0.2137, 0.7374], ["O", 0.7544, 0.5476, 0.7508], ["O", 0.0557, 0.716, 0.6897], ["O", 0.5321, 0.0267, 0.9594], ["O", 0.6808, 0.9359, 0.6824], ["O", 0.6821, 0.1941, 0.9091], ["Al", 0.1234, 0.7802, 0.7926], ["O", 0.0179, 0.0212, 0.9601], ["O", 0.27, 0.9646, 0.7312], ["Nd", 0.1319, 0.0467, 0.707], ["O", 0.6808, 0.8129, 0.6357], ["Al", 0.4497, 0.5704, 0.7847], ["O", 0.8237, 0.6687, 0.9594], ["O", 0.3112, 0.5827, 0.7702], ["O", 0.9441, 0.7357, 0.9061], ["O", 0.985, 0.4175, 0.9144], ["O", 0.1027, 0.3952, 0.8237], ["Nd", 0.2804, 0.7486, 0.7442], ["Al", 0.6509, 0.872, 0.7609], ["O", 0.0484, 0.8594, 0.8123], ["O", 0.8095, 0.2583, 0.7227], ["Nd", 0.9347, 0.1857, 0.7528], ["O", 0.8562, 0.1766, 0.6324], ["O", 0.8843, 0.8383, 0.6837], ["Al", 0.9065, 0.7016, 0.6735], ["Nd", 0.1922, 0.6419, 0.6654], ["O", 0.7699, 0.4746, 0.8633], ["O", 0.6507, 0.808, 0.9007], ["Nd", 0.5286, 0.9367, 0.8835], ["O", 0.2179, 0.7099, 0.9168], ["O", 0.325, 0.6611, 0.9649], ["Al", 0.3356, 0.0026, 0.642], ["O", 0.1637, 0.3249, 0.6346], ["O", 0.3136, 0.284, 0.6953], ["O", 0.4683, 0.4606, 0.9603], ["O", 0.387, 0.8395, 0.6949], ["Nd", 0.8301, 0.7354, 0.7827], ["O", 0.5039, 0.0256, 0.6353], ["Nd", 0.5764, 0.6071, 0.8597], ["Al", 0.1824, 0.2945, 0.8896], ["Al", 0.612, 0.4195, 0.7703], ["O", 0.2036, 0.8356, 0.6329], ["O", 0.9733, 0.0099, 0.6343], ["Al", 0.5144, 0.6638, 0.6462], ["O", 0.6667, 0.3233, 0.959], ["O", 0.4734, 0.6402, 0.6825], ["O", 0.8001, 0.5102, 0.6808], ["O", 0.0851, 0.9562, 0.8706], ["O", 0.1483, 0.1635, 0.82], ["O", 0.2086, 0.1971, 0.9161], ["Al", 0.8242, 0.9291, 0.6629], ["O", 0.5981, 0.254, 0.767], ["Nd", 0.4609, 0.3226, 0.6616], ["O", 0.1685, 0.8205, 0.9632], ["Nd", 0.464, 0.6223, 0.9314], ["Nd", 0.8125, 0.5232, 0.9243], ["O", 0.0986, 0.5804, 0.8655], ["Nd", 0.297, 0.0904, 0.8469], ["Nd", 0.5699, 0.0686, 0.8103], ["O", 0.5365, 0.2325, 0.8332], ["O", 0.3995, 0.9301, 0.8446], ["O", 0.9854, 0.4918, 0.6353], ["O", 0.4739, 0.4532, 0.7634], ["O", 0.9448, 0.116, 0.6796], ["Nd", 0.3058, 0.4408, 0.7255], ["Al", 0.5288, 0.8047, 0.6979], ["O", 0.8444, 0.2099, 0.9603], ["Nd", 0.2881, 0.668, 0.8283], ["Al", 0.1651, 0.1834, 0.9518], ["Al", 0.2296, 0.3424, 0.8284], ["O", 0.8313, 0.9302, 0.761], ["O", 0.8603, 0.6564, 0.6356], ["Al", 0.6957, 0.3909, 0.8305], ["O", 0.5111, 0.5137, 0.6327], ["O", 0.5528, 0.1232, 0.7092], ["Al", 0.1884, 0.6809, 0.9532], ["O", 0.597, 0.7428, 0.7885], ["O", 0.3891, 0.5007, 0.8191], ["Nd", 0.826, 0.8557, 0.9304], ["O", 0.0076, 0.1975, 0.8779], ["O", 0.3329, 0.1514, 0.6288], ["O", 0.6501, 0.805, 0.9607], ["O", 0.6752, 0.4958, 0.8054], ["Nd", 0.1723, 0.9269, 0.9179], ["O", 0.0519, 0.617, 0.8118], ["O", 0.8166, 0.3341, 0.8207], ["Nd", 0.9399, 0.0107, 0.8431], ["Al", 0.9862, 0.4352, 0.8048], ["Nd", 0.9259, 0.5208, 0.7284], ["Al", 0.1484, 0.5514, 0.8979], ["Nd", 0.4673, 0.279, 0.9238], ["O", 0.3191, 0.0491, 0.6764], ["Al", 0.8282, 0.4855, 0.6447], ["O", 0.0449, 0.7233, 0.7595], ["O", 0.372, 0.6746, 0.6322], ["O", 0.7944, 0.7642, 0.8411], ["Nd", 0.9702, 0.7031, 0.8547], ["Nd", 0.8575, 0.2863, 0.8704], ["O", 0.437, 0.7046, 0.8647], ["Al", 0.6455, 0.1719, 0.7411], ["O", 0.0313, 0.5187, 0.9639], ["O", 0.677, 0.3353, 0.6342], ["O", 0.9734, 0.3981, 0.7691], ["O", 0.3054, 0.1587, 0.9622], ["Al", 0.3824, 0.9934, 0.7036], ["O", 0.1658, 0.5451, 0.7131], ["O", 0.1307, 0.3182, 0.962], ["Al", 0.0028, 0.3583, 0.9483], ["O", 0.304, 0.8425, 0.7916], ["O", 0.5881, 0.5052, 0.9063], ["Nd", 0.7224, 0.1561, 0.6722]]}, "structure_after_r2scan": {"lattice_angstrom": [[9.567, 5.524, 0.0], [-9.567, 5.524, 0.0], [0.0, 0.0, 47.168]], "sites_fractional": [["Ga", 0.0014, 0.4963, 0.5959], ["Ga", 0.1694, 0.8303, 0.5954], ["Ga", 0.9983, 0.9998, 0.5964], ["Ga", 0.1696, 0.3344, 0.5961], ["Ga", 0.338, 0.6672, 0.5945], ["Ga", 0.333, 0.1669, 0.5913], ["Ga", 0.5026, 0.5, 0.5938], ["Ga", 0.6724, 0.8339, 0.5962], ["Ga", 0.5048, 0.0009, 0.5962], ["Ga", 0.6648, 0.3276, 0.5942], ["Ga", 0.8372, 0.6682, 0.5961], ["Ga", 0.8354, 0.1678, 0.5944], ["N", 0.1677, 0.6631, 0.5819], ["N", 0.3362, 0.9976, 0.5808], ["N", 0.1636, 0.165, 0.5812], ["N", 0.335, 0.4985, 0.581], ["N", 0.506, 0.8356, 0.582], ["N", 0.5033, 0.335, 0.5804], ["N", 0.6716, 0.6677, 0.5816], ["N", 0.8333, 0.9993, 0.5813], ["N", 0.6684, 0.165, 0.581], ["N", 0.8342, 0.4991, 0.5821], ["N", 0.003, 0.8348, 0.5828], ["N", 0.0025, 0.3338, 0.5812], ["Ga", 0.1666, 0.6659, 0.5403], ["Ga", 0.334, 0.9989, 0.5398], ["Ga", 0.165, 0.1664, 0.5399], ["Ga", 0.3328, 0.4992, 0.5399], ["Ga", 0.5015, 0.8344, 0.5404], ["Ga", 0.5011, 0.3343, 0.5393], ["Ga", 0.6679, 0.6674, 0.5402], ["Ga", 0.8331, 0.9996, 0.5401], ["Ga", 0.6667, 0.166, 0.5398], ["Ga", 0.8338, 0.5002, 0.5404], ["Ga", 0.0005, 0.834, 0.5406], ["Ga", 0.0006, 0.3338, 0.5401], ["N", 0.0, 0.5, 0.5262], ["N", 0.1667, 0.8333, 0.5262], ["N", 0.0, 0.0, 0.5262], ["N", 0.1667, 0.3333, 0.5262], ["N", 0.3333, 0.6667, 0.5262], ["N", 0.3333, 0.1667, 0.5262], ["N", 0.5, 0.5, 0.5262], ["N", 0.6667, 0.8333, 0.5262], ["N", 0.5, 0.0, 0.5262], ["N", 0.6667, 0.3333, 0.5262], ["N", 0.8333, 0.6667, 0.5262], ["N", 0.8333, 0.1667, 0.5262], ["Ga", 0.0, 0.5, 0.4847], ["Ga", 0.1667, 0.8333, 0.4847], ["Ga", 0.0, 0.0, 0.4847], ["Ga", 0.1667, 0.3333, 0.4847], ["Ga", 0.3333, 0.6667, 0.4847], ["Ga", 0.3333, 0.1667, 0.4847], ["Ga", 0.5, 0.5, 0.4847], ["Ga", 0.6667, 0.8333, 0.4847], ["Ga", 0.5, 0.0, 0.4847], ["Ga", 0.6667, 0.3333, 0.4847], ["Ga", 0.8333, 0.6667, 0.4847], ["Ga", 0.8333, 0.1667, 0.4847], ["N", 0.1667, 0.6667, 0.4711], ["N", 0.3333, 1.0, 0.4711], ["N", 0.1667, 0.1667, 0.4711], ["N", 0.3333, 0.5, 0.4711], ["N", 0.5, 0.8333, 0.4711], ["N", 0.5, 0.3333, 0.4711], ["N", 0.6667, 0.6667, 0.4711], ["N", 0.8333, 1.0, 0.4711], ["N", 0.6667, 0.1667, 0.4711], ["N", 0.8333, 0.5, 0.4711], ["N", 0.0, 0.8333, 0.4711], ["N", 1.0, 0.3333, 0.4711], ["Ga", 0.1667, 0.6667, 0.4297], ["Ga", 0.3333, 1.0, 0.4297], ["Ga", 0.1667, 0.1667, 0.4297], ["Ga", 0.3333, 0.5, 0.4297], ["Ga", 0.5, 0.8333, 0.4297], ["Ga", 0.5, 0.3333, 0.4297], ["Ga", 0.6667, 0.6667, 0.4297], ["Ga", 0.8333, 1.0, 0.4297], ["Ga", 0.6667, 0.1667, 0.4297], ["Ga", 0.8333, 0.5, 0.4297], ["Ga", 0.0, 0.8333, 0.4297], ["Ga", 1.0, 0.3333, 0.4297], ["N", 0.0, 0.5, 0.4161], ["N", 0.1667, 0.8333, 0.4161], ["N", 0.0, 0.0, 0.4161], ["N", 0.1667, 0.3333, 0.4161], ["N", 0.3333, 0.6667, 0.4161], ["N", 0.3333, 0.1667, 0.4161], ["N", 0.5, 0.5, 0.4161], ["N", 0.6667, 0.8333, 0.4161], ["N", 0.5, 0.0, 0.4161], ["N", 0.6667, 0.3333, 0.4161], ["N", 0.8333, 0.6667, 0.4161], ["N", 0.8333, 0.1667, 0.4161], ["Ga", 0.0, 0.5, 0.3746], ["Ga", 0.1667, 0.8333, 0.3746], ["Ga", 0.0, 0.0, 0.3746], ["Ga", 0.1667, 0.3333, 0.3746], ["Ga", 0.3333, 0.6667, 0.3746], ["Ga", 0.3333, 0.1667, 0.3746], ["Ga", 0.5, 0.5, 0.3746], ["Ga", 0.6667, 0.8333, 0.3746], ["Ga", 0.5, 0.0, 0.3746], ["Ga", 0.6667, 0.3333, 0.3746], ["Ga", 0.8333, 0.6667, 0.3746], ["Ga", 0.8333, 0.1667, 0.3746], ["N", 0.1667, 0.6667, 0.361], ["N", 0.3333, 1.0, 0.361], ["N", 0.1667, 0.1667, 0.361], ["N", 0.3333, 0.5, 0.361], ["N", 0.5, 0.8333, 0.361], ["N", 0.5, 0.3333, 0.361], ["N", 0.6667, 0.6667, 0.361], ["N", 0.8333, 1.0, 0.361], ["N", 0.6667, 0.1667, 0.361], ["N", 0.8333, 0.5, 0.361], ["N", 0.0, 0.8333, 0.361], ["N", 1.0, 0.3333, 0.361], ["H", 0.3333, 1.0, 0.3394], ["H", 0.1667, 0.1667, 0.3394], ["H", 0.3333, 0.5, 0.3394], ["H", 0.5, 0.8333, 0.3394], ["H", 0.6667, 0.6667, 0.3394], ["H", 0.6667, 0.1667, 0.3394], ["H", 0.8333, 0.5, 0.3394], ["H", 0.0, 0.8333, 0.3394], ["H", 1.0, 0.3333, 0.3394], ["Ga", 0.0006, 0.5057, 0.003], ["Ga", 0.1652, 0.8383, 0.0012], ["Ga", 0.9957, 0.9987, 0.9992], ["Ga", 0.1642, 0.3378, 0.0018], ["Ga", 0.3353, 0.6689, 0.0031], ["Ga", 0.3313, 0.1651, 0.0006], ["Ga", 0.4952, 0.4946, 0.9981], ["Ga", 0.6603, 0.8273, 0.9991], ["Ga", 0.5021, 0.0011, 0.9975], ["Ga", 0.6643, 0.3329, 0.9975], ["Ga", 0.8269, 0.6647, 0.9971], ["Ga", 0.8324, 0.1704, 0.0001], ["N", 0.1669, 0.6713, 0.0151], ["N", 0.3358, 0.0015, 0.0133], ["N", 0.1626, 0.1674, 0.0133], ["N", 0.3321, 0.4991, 0.0142], ["N", 0.5013, 0.8375, 0.0139], ["N", 0.4996, 0.331, 0.0129], ["N", 0.6617, 0.6612, 0.0133], ["N", 0.8299, 0.0007, 0.0119], ["N", 0.6667, 0.1698, 0.013], ["N", 0.8294, 0.4998, 0.0124], ["N", 0.9943, 0.833, 0.0128], ["N", 0.9977, 0.3357, 0.0144], ["Ga", 0.1671, 0.6677, 0.0559], ["Ga", 0.3347, 0.0003, 0.0547], ["Ga", 0.166, 0.1663, 0.055], ["Ga", 0.3341, 0.4998, 0.0554], ["Ga", 0.5013, 0.8353, 0.055], ["Ga", 0.5007, 0.3336, 0.0544], ["Ga", 0.666, 0.6655, 0.0543], ["Ga", 0.8326, 0.9998, 0.0543], ["Ga", 0.6661, 0.1673, 0.0544], ["Ga", 0.8313, 0.4999, 0.0544], ["Ga", 0.9984, 0.8327, 0.0545], ["Ga", 0.9994, 0.3332, 0.0557], ["N", 0.0, 0.5, 0.0686], ["N", 0.1667, 0.8333, 0.0686], ["N", 0.0, 0.0, 0.0686], ["N", 0.1667, 0.3333, 0.0686], ["N", 0.3333, 0.6667, 0.0686], ["N", 0.3333, 0.1667, 0.0686], ["N", 0.5, 0.5, 0.0686], ["N", 0.6667, 0.8333, 0.0686], ["N", 0.5, 0.0, 0.0686], ["N", 0.6667, 0.3333, 0.0686], ["N", 0.8333, 0.6667, 0.0686], ["N", 0.8333, 0.1667, 0.0686], ["Ga", 0.0, 0.5, 0.1101], ["Ga", 0.1667, 0.8333, 0.1101], ["Ga", 0.0, 0.0, 0.1101], ["Ga", 0.1667, 0.3333, 0.1101], ["Ga", 0.3333, 0.6667, 0.1101], ["Ga", 0.3333, 0.1667, 0.1101], ["Ga", 0.5, 0.5, 0.1101], ["Ga", 0.6667, 0.8333, 0.1101], ["Ga", 0.5, 0.0, 0.1101], ["Ga", 0.6667, 0.3333, 0.1101], ["Ga", 0.8333, 0.6667, 0.1101], ["Ga", 0.8333, 0.1667, 0.1101], ["N", 0.1667, 0.6667, 0.1237], ["N", 0.3333, 1.0, 0.1237], ["N", 0.1667, 0.1667, 0.1237], ["N", 0.3333, 0.5, 0.1237], ["N", 0.5, 0.8333, 0.1237], ["N", 0.5, 0.3333, 0.1237], ["N", 0.6667, 0.6667, 0.1237], ["N", 0.8333, 1.0, 0.1237], ["N", 0.6667, 0.1667, 0.1237], ["N", 0.8333, 0.5, 0.1237], ["N", 0.0, 0.8333, 0.1237], ["N", 1.0, 0.3333, 0.1237], ["Ga", 0.1667, 0.6667, 0.1652], ["Ga", 0.3333, 1.0, 0.1652], ["Ga", 0.1667, 0.1667, 0.1652], ["Ga", 0.3333, 0.5, 0.1652], ["Ga", 0.5, 0.8333, 0.1652], ["Ga", 0.5, 0.3333, 0.1652], ["Ga", 0.6667, 0.6667, 0.1652], ["Ga", 0.8333, 1.0, 0.1652], ["Ga", 0.6667, 0.1667, 0.1652], ["Ga", 0.8333, 0.5, 0.1652], ["Ga", 0.0, 0.8333, 0.1652], ["Ga", 1.0, 0.3333, 0.1652], ["N", 0.0, 0.5, 0.1788], ["N", 0.1667, 0.8333, 0.1788], ["N", 0.0, 0.0, 0.1788], ["N", 0.1667, 0.3333, 0.1788], ["N", 0.3333, 0.6667, 0.1788], ["N", 0.3333, 0.1667, 0.1788], ["N", 0.5, 0.5, 0.1788], ["N", 0.6667, 0.8333, 0.1788], ["N", 0.5, 0.0, 0.1788], ["N", 0.6667, 0.3333, 0.1788], ["N", 0.8333, 0.6667, 0.1788], ["N", 0.8333, 0.1667, 0.1788], ["Ga", 0.0, 0.5, 0.2202], ["Ga", 0.1667, 0.8333, 0.2202], ["Ga", 0.0, 0.0, 0.2202], ["Ga", 0.1667, 0.3333, 0.2202], ["Ga", 0.3333, 0.6667, 0.2202], ["Ga", 0.3333, 0.1667, 0.2202], ["Ga", 0.5, 0.5, 0.2202], ["Ga", 0.6667, 0.8333, 0.2202], ["Ga", 0.5, 0.0, 0.2202], ["Ga", 0.6667, 0.3333, 0.2202], ["Ga", 0.8333, 0.6667, 0.2202], ["Ga", 0.8333, 0.1667, 0.2202], ["N", 0.1667, 0.6667, 0.2338], ["N", 0.3333, 1.0, 0.2338], ["N", 0.1667, 0.1667, 0.2338], ["N", 0.3333, 0.5, 0.2338], ["N", 0.5, 0.8333, 0.2338], ["N", 0.5, 0.3333, 0.2338], ["N", 0.6667, 0.6667, 0.2338], ["N", 0.8333, 1.0, 0.2338], ["N", 0.6667, 0.1667, 0.2338], ["N", 0.8333, 0.5, 0.2338], ["N", 0.0, 0.8333, 0.2338], ["N", 1.0, 0.3333, 0.2338], ["H", 0.3333, 1.0, 0.2554], ["H", 0.1667, 0.1667, 0.2554], ["H", 0.3333, 0.5, 0.2554], ["H", 0.5, 0.8333, 0.2554], ["H", 0.6667, 0.6667, 0.2554], ["H", 0.6667, 0.1667, 0.2554], ["H", 0.8333, 0.5, 0.2554], ["H", 0.0, 0.8333, 0.2554], ["H", 1.0, 0.3333, 0.2554], ["O", 0.3173, 0.339, 0.8635], ["Al", 0.0028, 0.1802, 0.6471], ["O", 0.6611, 0.0461, 0.7633], ["Al", 0.6767, 0.1713, 0.9442], ["O", 0.3867, 0.084, 0.8973], ["O", 0.5193, 0.795, 0.7345], ["O", 0.7268, 0.0654, 0.8492], ["O", 0.2465, 0.4748, 0.9043], ["O", 0.1371, 0.2185, 0.7374], ["O", 0.7475, 0.541, 0.7463], ["O", 0.0291, 0.6846, 0.6884], ["O", 0.5364, 0.0264, 0.9594], ["O", 0.674, 0.9353, 0.6825], ["O", 0.6968, 0.1842, 0.9074], ["Al", 0.1016, 0.7541, 0.7913], ["O", 0.0058, 0.0149, 0.9585], ["O", 0.2479, 0.9544, 0.7295], ["Nd", 0.1447, 0.0681, 0.7055], ["O", 0.6735, 0.809, 0.6361], ["Al", 0.4574, 0.576, 0.785], ["O", 0.8185, 0.6584, 0.9584], ["O", 0.3158, 0.5844, 0.7706], ["O", 0.946, 0.7396, 0.9054], ["O", 0.9865, 0.4236, 0.9129], ["O", 0.1133, 0.3963, 0.8232], ["Nd", 0.273, 0.7407, 0.7446], ["Al", 0.6506, 0.8767, 0.7596], ["O", 0.0134, 0.8301, 0.808], ["O", 0.7964, 0.259, 0.7184], ["Nd", 0.922, 0.1727, 0.7429], ["O", 0.8467, 0.1721, 0.6336], ["O", 0.8762, 0.8332, 0.684], ["Al", 0.8866, 0.6903, 0.674], ["Nd", 0.1875, 0.6399, 0.6665], ["O", 0.7861, 0.4784, 0.8638], ["O", 0.636, 0.7976, 0.9023], ["Nd", 0.5402, 0.9465, 0.8803], ["O", 0.2168, 0.7172, 0.9165], ["O", 0.3245, 0.6663, 0.9645], ["Al", 0.3371, 0.0087, 0.6424], ["O", 0.1531, 0.3211, 0.6347], ["O", 0.322, 0.2955, 0.6952], ["O", 0.4575, 0.4571, 0.9605], ["O", 0.3716, 0.8314, 0.694], ["Nd", 0.8308, 0.7356, 0.7747], ["O", 0.5028, 0.0246, 0.6356], ["Nd", 0.5789, 0.6267, 0.8623], ["Al", 0.1924, 0.3059, 0.8896], ["Al", 0.6172, 0.4229, 0.7696], ["O", 0.2035, 0.8407, 0.6339], ["O", 0.9661, 0.0095, 0.6352], ["Al", 0.5069, 0.6598, 0.6469], ["O", 0.6593, 0.3201, 0.9565], ["O", 0.4696, 0.641, 0.6832], ["O", 0.7699, 0.4971, 0.6797], ["O", 0.1061, 0.9514, 0.8686], ["O", 0.1755, 0.1689, 0.8219], ["O", 0.21, 0.2012, 0.9158], ["Al", 0.8178, 0.9261, 0.6638], ["O", 0.6014, 0.2568, 0.7668], ["Nd", 0.4761, 0.3325, 0.6627], ["O", 0.1675, 0.8244, 0.9626], ["Nd", 0.4633, 0.6275, 0.9325], ["Nd", 0.8098, 0.5215, 0.9197], ["O", 0.1115, 0.5977, 0.8643], ["Nd", 0.3297, 0.1142, 0.8497], ["Nd", 0.602, 0.0986, 0.811], ["O", 0.5522, 0.2558, 0.8318], ["O", 0.4233, 0.9645, 0.8417], ["O", 0.9848, 0.4939, 0.6357], ["O", 0.4761, 0.4547, 0.764], ["O", 0.9444, 0.1155, 0.6816], ["Nd", 0.305, 0.4403, 0.7275], ["Al", 0.5194, 0.805, 0.698], ["O", 0.8435, 0.2165, 0.9601], ["Nd", 0.2811, 0.661, 0.8265], ["Al", 0.1557, 0.1767, 0.9508], ["Al", 0.2447, 0.348, 0.8289], ["O", 0.8288, 0.9319, 0.7546], ["O", 0.8519, 0.6505, 0.6355], ["Al", 0.7142, 0.4073, 0.8297], ["O", 0.5058, 0.5099, 0.6333], ["O", 0.5409, 0.1048, 0.7105], ["Al", 0.1864, 0.6843, 0.9527], ["O", 0.6098, 0.7458, 0.7859], ["O", 0.3999, 0.5126, 0.8199], ["Nd", 0.8189, 0.8361, 0.9306], ["O", 0.0209, 0.2052, 0.8765], ["O", 0.3445, 0.1631, 0.6295], ["O", 0.6467, 0.7965, 0.9613], ["O", 0.7015, 0.5119, 0.8029], ["Nd", 0.1795, 0.9245, 0.9159], ["O", 0.0392, 0.597, 0.8109], ["O", 0.8197, 0.3282, 0.821], ["Nd", 0.9643, 0.0162, 0.8439], ["Al", 0.9868, 0.4192, 0.803], ["Nd", 0.9193, 0.5095, 0.7261], ["Al", 0.1522, 0.5613, 0.8968], ["Nd", 0.4605, 0.2879, 0.9263], ["O", 0.3258, 0.0591, 0.6766], ["Al", 0.8241, 0.4812, 0.6448], ["O", 0.0363, 0.6997, 0.7572], ["O", 0.3636, 0.6688, 0.6328], ["O", 0.8008, 0.779, 0.8492], ["Nd", 0.97, 0.708, 0.8531], ["Nd", 0.8649, 0.2854, 0.8696], ["O", 0.44, 0.7228, 0.8622], ["Al", 0.6423, 0.1715, 0.7408], ["O", 0.0334, 0.52, 0.9634], ["O", 0.6755, 0.3283, 0.6341], ["O", 0.9608, 0.3667, 0.7678], ["O", 0.2959, 0.1536, 0.9621], ["Al", 0.3692, 0.9851, 0.704], ["O", 0.1632, 0.5414, 0.7133], ["O", 0.1248, 0.3141, 0.9613], ["Al", 0.0016, 0.361, 0.9469], ["O", 0.2809, 0.8171, 0.7914], ["O", 0.595, 0.5119, 0.9071], ["Nd", 0.7004, 0.1462, 0.671]]}, "definitions": "The barrier for holes is the channel's valence edge less the insulator's, and that for electrons is the insulator's conduction edge less the channel's. By our own rule, the glass's valence edge passes over one filled level for every 20 anions, which in oxides usually puts it 0.2 to 0.7 eV under the highest, and with nitrogen can put it further. Its conduction edge passes over up to as many empty levels that are spread over fewer than ten atoms.", "run_times": ["r²SCAN and HSE06 on the channel's crystal in our DFT code (4 atoms): 11 s on 16 vCPUs (Intel Xeon).", "melt, quench and vibrations of the glass with PET-MAD, 6 runs (105 atoms): 1,451 to 5,442 s each on 4 vCPUs (AMD EPYC, Intel Xeon).", "r²SCAN relaxation of the glass in our DFT code, 6 runs (105 atoms): 212 to 627 s each on 16 vCPUs (AMD EPYC, Intel Xeon).", "levels of the glass in our DFT code, once with HSE06 and twice with dielectric-dependent PBE0, 6 runs (105 atoms): 181 to 451 s each on 16 vCPUs (AMD EPYC).", "melt and quench of the insulator on the channel with PET-MAD, 10 runs (287 atoms): 630 to 2,578 s each on 16 vCPUs (AMD EPYC, Intel Xeon).", "r²SCAN relaxation of the stack in our DFT code, 10 runs (377 atoms): 400 to 928 s each on 16 vCPUs (AMD EPYC, Intel Xeon)."]}